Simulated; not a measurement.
{"formula": "CsAu3Ga2", "space_group": "Pnma", "property": "orbital make-up of the electronic states", "method": {"name": "r²SCAN, with Löwdin's projections of the states", "program": "our DFT code", "known_error": "In our tests on 61 crystals, our DFT code and VASP agreed within 0.05 eV on a centre and 1 point on a share nine times in ten, but another choice of orbitals often changes a share by 10 to 60% of itself, and typically moves a centre by 0.1 eV, or by 0.3 for an early metal's d and 0.7 for a metal's p."}, "notes": ["Our DFT code projects the states on free atoms' orbitals, made orthogonal by Löwdin's method, and our own script averages over energy, so counts and shares are approximate.", "A shell's centre is the mean energy of the middle 80% of its filled states, over all its element's atoms, and its marks are the means around their 10% and 90% points. Its count includes its share of the bonds, so a formally empty shell has one too.", "Energies are from the Fermi level, and states are counted down to −12 eV, or −17 for Cs 5p, Ga 4s and Ga 4p. A shell may have gaps between its marks, so its centre is a mean and needn't be a level. Weight in a distant band can pull a mark far out, and the centre too.", "Densities of states are of both spins, and are converged to about 5%, except beside narrow peaks and in dips. Those at the Fermi level are averaged over about 0.1 eV, so beside a steep edge they take in its tail.", "The empty d shell of Cs isn't projected on, though those of Ca, Sr and Ba are. So the other atoms' figures take in part of that weight, and can read up to about a fifth higher than they would beside one of those three.", "The rest of the states lies in shells that aren't named, such as most elements' outer s, or in no orbital, as between the atoms. Most metals' empty p shells aren't projected on, so their neighbours' counts and shares take in part of that weight.", "These states are calculated without spin–orbit coupling, which would split Au 5d and Cs 5p."], "structure": {"cell": {"a": 13.529, "b": 5.705, "c": 7.127}, "sites": [["Cs", "4c", 0.0697, 0.25, 0.0908], ["Au", "4c", 0.2826, 0.25, 0.3779], ["Au", "4c", 0.2902, 0.25, 0.7895], ["Au", "4c", 0.4971, 0.25, 0.9286], ["Ga", "8d", 0.1559, 0.5036, 0.5918]], "relaxed_in": "r²SCAN", "starting_structure": "a measured one from the Crystallography Open Database"}, "values": {"filled_shells": {"Cs 5p": {"electrons_per_atom": 6.0, "centre_eV": -9.66, "lower_mark_eV": -10.4, "upper_mark_eV": -8.3}, "Au 5d": {"electrons_per_atom": 9.7, "centre_eV": -4.73, "lower_mark_eV": -6.1, "upper_mark_eV": -3.5}, "Ga 4s": {"electrons_per_atom": 1.3, "centre_eV": -6.75, "lower_mark_eV": -9.9, "upper_mark_eV": -1.5}, "Ga 4p": {"electrons_per_atom": 2.4, "centre_eV": -3.75, "lower_mark_eV": -8.1, "upper_mark_eV": -0.5}}, "states_at_the_fermi_level_per_eV_per_atom": 0.32, "mean_states_per_eV_per_atom_in_ranges_from_the_fermi_level": {"−1.5 to 0 eV": 0.27, "−0.3 to 0 eV": 0.32, "0 to 0.3 eV": 0.3, "0 to 1.5 eV": 0.31}, "shares_at_the_fermi_level_percent": {"Ga 4p": 61, "Au 5d": 12, "Ga 4s": 7, "the rest": 20}, "states_at_the_fermi_level_per_eV_per_atom_of_its_element": {"Au 5d": 0.077, "Ga 4s": 0.066, "Ga 4p": 0.59}}, "ground_state": {"method": "r²SCAN", "program": "our DFT code", "energy_above_hull_meV_per_atom": 0, "magnetic_order": "none"}, "notes_on_the_results": {"notes": ["Within 1.5 eV of the Fermi level the density of states, per eV and atom and averaged over about 0.1 eV, is highest (0.37) at +0.80 eV. Within 1.5 eV of the Fermi level it is lowest (0.18) at −0.85 eV."]}, "run_times": {"this_property": ["Our DFT code, r²SCAN single point with density of states (24 atoms, 90 k-points, 540-point k-mesh for the density of states): 1.9 min on 16 vCPUs (AMD EPYC)."]}}